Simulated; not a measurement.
{"material": "amorphous SiO₂/largely crystalline HfO₂ with an oxide layer of 75% Ti and 25% Bi", "family": "dipole layers between amorphous silica and largely crystalline hafnia", "design": {"dopant": "Ti", "codopant": "Bi", "share": 25}, "added_cations_1e14_per_cm2": {"Bi": 1.81, "Ti": 5.44}, "method": "Learned potentials made this structure. NEP89 quenched the two films, and PET-MAD relaxed them, and then, with every mass set to 25 u, melted the middle of the stack at 5000 K, held it at 3200 K for 4.5 ps, cooled it to 1400 K in 9 ps and then to 100 K, and relaxed it. r²SCAN at 500 eV (PAW, Γ point, dipole correction) then relaxed it for up to 12 steps, towards 0.12 eV/Å. Atoms tagged 0 stayed where the potentials put them, and those tagged 2 moved as one body. The undoped stacks' and crystalline oxides' values were calculated beforehand in the DFT code, with the same PAW files. A threshold shift is the vacuum step of a blank, which is the same stack with a layer of HfO₂, less this stack's.", "check_against_measurements": "This method missed its check: for six elements, differences between mean shifts were 0.32 V off, where 0.25 was allowed and predicting no change gives 0.44. That supports a large change's direction, and not its size. The other quantities are unchecked. No measured shift was compared for Bi. Measured with Ti alone, in other stacks: about +0.25 V for 1 nm of its oxide (Maeng et al., Applied Physics Letters 96, 082905, 2010).", "limits": "There is no silicon channel, gate metal or fixed charge, and the layer was put at the interface by hand. The potentials have no explicit long-range electrostatics. PET-MAD's energies favour large dipoles more than r²SCAN's do, so it probably exaggerates differences between layers. The slab's free faces can set its gap. The melt's height is fixed by an assumed volume for each oxide, which the added thickness mostly repeats.", "note": "This is one small glass. Its step scatters from glass to glass by 0.6 to 1.2 V, depending on the layer, so only the mean of many is a prediction. A state's shares are as the DFT code divides it among the atoms, and another division would give other shares.", "zero_of_the_shifts": "The blank only adds HfO₂ to HfO₂, which should shift nothing, yet its vacuum step lies 0.26 ± 0.05 V from that of the stack with no layer, for an unknown cause. So the zero of these shifts is unsure by about that much, and those from the blank were mostly more negative than the measured ones.", "threshold_shift_of_all_cells_V": {"mean": -0.28, "standard_error": 0.057, "cells": 126, "mean_from_the_stack_with_no_layer": -0.018}, "r2SCAN": {"vacuum_step_hafnia_less_silica_eV": -1.366, "slab_gap_eV": 3.065, "highest_filled_state_shares": {"O": 0.86, "Si": 0.0, "Hf": 0.02, "Ti": 0.01, "Bi": 0.11}, "lowest_empty_state_shares": {"O": 0.2, "Si": 0.0, "Hf": 0.04, "Ti": 0.76, "Bi": 0.0}, "threshold_shift_V": -0.03, "largest_force_left_eV_per_angstrom": 0.102, "dopants": {"Bi": {"effective_coordination_number": 3.09, "oxygen_bond_angstrom": 2.113, "share_of_its_oxygens_on_Si": 0.17, "share_of_its_oxygens_on_Hf": 0.67}, "Ti": {"effective_coordination_number": 4.36, "oxygen_bond_angstrom": 1.888, "share_of_its_oxygens_on_Si": 0.23, "share_of_its_oxygens_on_Hf": 0.73}}, "Si_O_Si_bridges": 44, "oxygens_on_one_Si": 8, "O_O_bonds": 0}, "structure_from_the_learned_potentials": {"cell_angstrom": [10.5, 10.5, 29.0], "elements": "O O Si O Si O O O O O Si Si O O O O O O O Si O O Si O O O O O Si O O O O Si O Si O Si O O Si O O O Si O O O Si O Si Si Si Si Si O O O O O O O O O Si Si Si Si O Si O Si O O O Hf O O O O O O O Hf Hf O O O O O Hf Hf O O O O O O Hf Hf O O Hf O Hf O O Hf Hf O Hf Hf O O Hf O Hf O O Hf O O O O O O Hf O Hf O O Hf O O O Hf O Hf Hf O O Hf Hf O O Ti O O Ti Ti Bi Ti O O O Bi O O O O O Ti Ti O O O O", "tags": "11101100100001111100010011001010101110101001101101000000001100000111111121221212111222211121221111211111122112211222122221212222112211121122211211111111111111111111111", "positions_angstrom": [[2.945, 3.083, 11.709], [10.282, 4.606, 9.557], [1.81, 0.589, 9.47], [2.556, 7.418, 8.715], [10.247, 1.567, 11.374], [2.27, 7.712, 18.093], [2.048, 0.667, 7.888], [3.734, 3.728, 5.954], [1.409, 9.572, 9.854], [0.396, 8.59, 7.67], [4.088, 7.032, 8.365], [5.14, 9.681, 6.836], [4.251, 5.845, 7.277], [0.627, 0.448, 15.586], [4.727, 0.774, 12.153], [7.178, 4.17, 12.557], [0.333, 7.188, 10.004], [1.134, 5.223, 11.714], [7.866, 5.01, 7.565], [4.957, 4.532, 6.639], [5.914, 10.472, 8.037], [8.299, 10.487, 9.214], [1.022, 4.642, 8.528], [4.654, 8.32, 7.575], [6.418, 1.476, 10.354], [6.227, 9.396, 10.335], [7.579, 8.41, 7.866], [7.849, 2.363, 8.305], [7.388, 3.748, 14.092], [9.134, 9.117, 5.794], [0.1, 2.43, 12.755], [1.551, 3.405, 7.616], [7.178, 4.37, 9.93], [1.189, 8.236, 9.018], [7.185, 0.047, 12.479], [10.427, 5.77, 10.72], [4.403, 7.935, 12.269], [7.139, 3.821, 8.385], [3.83, 5.456, 11.651], [9.204, 5.132, 5.422], [2.567, 4.59, 11.158], [6.347, 9.361, 5.76], [3.873, 10.435, 6.162], [2.346, 4.756, 9.533], [6.053, 0.231, 11.342], [7.524, 7.031, 5.679], [6.416, 6.361, 11.607], [0.7, 1.62, 10.057], [2.306, 0.413, 6.304], [3.134, 0.921, 10.301], [7.704, 5.474, 6.017], [7.001, 9.549, 8.86], [0.225, 5.644, 5.81], [2.143, 3.384, 6.074], [7.676, 8.526, 6.241], [5.615, 3.677, 7.856], [6.231, 4.824, 5.61], [2.024, 1.841, 5.571], [4.863, 6.841, 9.73], [8.841, 2.071, 10.818], [0.423, 7.21, 5.354], [0.58, 5.734, 7.404], [1.295, 9.807, 5.639], [1.266, 4.502, 5.245], [0.193, 8.676, 6.079], [4.852, 6.696, 11.355], [7.451, 5.159, 11.323], [7.882, 1.492, 9.665], [8.968, 5.799, 11.423], [7.527, 0.605, 13.964], [2.288, 0.898, 13.019], [3.268, 1.466, 11.831], [9.318, 6.75, 21.92], [8.153, 2.75, 16.778], [7.568, 9.503, 23.693], [5.821, 8.214, 23.314], [7.352, 5.43, 20.13], [2.323, 4.23, 21.73], [9.248, 7.493, 18.377], [4.072, 1.82, 23.752], [9.012, 0.061, 14.395], [1.092, 2.678, 19.245], [6.061, 3.92, 15.037], [9.324, 2.971, 23.318], [0.57, 0.386, 22.219], [5.826, 4.222, 21.733], [0.574, 1.82, 23.747], [9.875, 8.07, 15.45], [0.604, 0.027, 20.138], [0.333, 2.98, 16.505], [9.319, 8.215, 23.312], [9.449, 9.242, 19.564], [4.066, 9.504, 23.688], [7.57, 7.062, 23.74], [9.484, 1.583, 18.662], [7.651, 2.828, 19.792], [4.074, 2.857, 19.736], [7.541, 0.16, 19.964], [7.57, 5.631, 22.214], [7.53, 1.278, 18.172], [4.126, 0.176, 20.103], [2.47, 0.312, 18.064], [7.433, 6.596, 18.539], [4.056, 5.492, 20.02], [2.247, 9.287, 19.569], [4.067, 7.064, 23.74], [4.07, 4.26, 23.686], [2.431, 4.075, 19.684], [0.715, 1.289, 17.628], [0.566, 9.505, 23.684], [4.068, 5.633, 22.214], [6.127, 9.07, 16.147], [5.827, 7.694, 17.809], [7.574, 1.818, 23.755], [4.071, 0.386, 22.226], [0.572, 4.261, 23.681], [4.0, 6.612, 18.252], [5.824, 9.473, 21.735], [2.321, 6.753, 21.916], [5.824, 2.968, 23.32], [2.323, 1.5, 21.932], [4.366, 8.604, 15.503], [5.82, 6.746, 21.924], [7.342, 8.241, 19.814], [2.318, 9.476, 21.73], [9.322, 4.225, 21.73], [2.323, 2.972, 23.316], [5.823, 1.497, 21.938], [4.192, 1.34, 18.364], [0.65, 5.231, 20.123], [9.321, 1.501, 21.934], [7.572, 0.383, 22.227], [4.19, 8.227, 19.673], [10.428, 9.85, 17.77], [5.772, 5.086, 18.09], [2.319, 8.216, 23.309], [2.265, 5.209, 18.063], [5.955, 3.874, 19.696], [0.569, 5.635, 22.208], [7.575, 4.259, 23.688], [9.314, 9.476, 21.733], [9.631, 3.351, 19.788], [0.544, 6.474, 18.434], [0.571, 7.065, 23.736], [8.021, 10.054, 17.014], [5.092, 3.968, 16.584], [3.718, 2.772, 16.831], [10.367, 0.104, 12.114], [9.336, 4.034, 16.546], [0.496, 0.889, 13.663], [2.015, 5.021, 15.495], [9.631, 9.72, 16.018], [5.65, 10.386, 18.0], [6.356, 0.145, 14.96], [4.076, 5.519, 16.35], [3.091, 8.493, 13.859], [8.662, 4.672, 14.663], [0.598, 8.027, 19.905], [9.466, 4.664, 18.376], [0.165, 5.786, 16.391], [7.999, 5.832, 16.743], [5.779, 9.234, 19.678], [8.672, 6.631, 15.322], [5.892, 2.524, 17.994], [2.21, 6.706, 14.359], [7.281, 7.743, 15.137], [7.745, 2.195, 13.991]]}, "structure_after_r2SCAN": {"cell_angstrom": [10.5, 10.5, 29.0], "elements": "O O Si O Si O O O O O Si Si O O O O O O O Si O O Si O O O O O Si O O O O Si O Si O Si O O Si O O O Si O O O Si O Si Si Si Si Si O O O O O O O O O Si Si Si Si O Si O Si O O O Hf O O O O O O O Hf Hf O O O O O Hf Hf O O O O O O Hf Hf O O Hf O Hf O O Hf Hf O Hf Hf O O Hf O Hf O O Hf O O O O O O Hf O Hf O O Hf O O O Hf O Hf Hf O O Hf Hf O O Ti O O Ti Ti Bi Ti O O O Bi O O O O O Ti Ti O O O O", "tags": "11101100100001111100010011001010101110101001101101000000001100000111111121221212111222211121221111211111122112211222122221212222112211121122211211111111111111111111111", "positions_angstrom": [[3.046, 3.032, 11.641], [10.294, 4.603, 9.565], [1.914, 0.57, 9.468], [2.556, 7.418, 8.715], [10.395, 1.631, 11.305], [2.819, 7.258, 17.735], [2.048, 0.667, 7.888], [3.734, 3.728, 5.954], [1.433, 9.576, 9.848], [0.396, 8.59, 7.67], [4.088, 7.032, 8.365], [5.14, 9.681, 6.836], [4.251, 5.845, 7.277], [1.064, -0.004, 15.292], [4.862, 0.746, 12.161], [7.359, 4.02, 12.434], [0.356, 7.188, 10.018], [1.186, 5.184, 11.7], [7.866, 5.01, 7.565], [4.957, 4.532, 6.639], [5.914, 10.472, 8.037], [8.324, 10.472, 9.19], [1.022, 4.642, 8.528], [4.654, 8.32, 7.575], [6.576, 1.423, 10.467], [6.245, 9.351, 10.312], [7.579, 8.41, 7.866], [7.849, 2.363, 8.305], [7.809, 3.409, 13.83], [9.134, 9.117, 5.794], [0.316, 2.402, 12.699], [1.551, 3.405, 7.616], [7.202, 4.386, 9.905], [1.189, 8.236, 9.018], [7.264, -0.27, 12.491], [10.473, 5.762, 10.725], [4.45, 7.931, 12.164], [7.139, 3.821, 8.385], [3.884, 5.412, 11.603], [9.204, 5.132, 5.422], [2.619, 4.55, 11.123], [6.347, 9.361, 5.76], [3.873, 10.435, 6.162], [2.361, 4.751, 9.512], [6.166, 0.132, 11.374], [7.524, 7.031, 5.679], [6.446, 6.276, 11.641], [0.893, 1.695, 10.032], [2.306, 0.413, 6.304], [3.293, 0.838, 10.241], [7.704, 5.474, 6.017], [7.001, 9.549, 8.86], [0.225, 5.644, 5.81], [2.143, 3.384, 6.074], [7.676, 8.526, 6.241], [5.615, 3.677, 7.856], [6.231, 4.824, 5.61], [2.024, 1.841, 5.571], [4.917, 6.808, 9.698], [9.002, 2.114, 10.712], [0.423, 7.21, 5.354], [0.58, 5.734, 7.404], [1.295, 9.807, 5.639], [1.266, 4.502, 5.245], [0.193, 8.676, 6.079], [4.906, 6.652, 11.317], [7.52, 5.131, 11.298], [7.97, 1.483, 9.655], [9.021, 5.808, 11.445], [7.878, 0.326, 13.869], [2.43, 0.79, 12.896], [3.419, 1.419, 11.758], [9.896, 6.243, 21.554], [8.705, 2.318, 16.433], [8.147, 8.996, 23.328], [6.399, 7.707, 22.948], [7.933, 4.929, 19.764], [2.901, 3.723, 21.364], [9.791, 7.026, 18.054], [4.65, 1.313, 23.386], [9.36, -0.263, 14.254], [1.649, 2.219, 18.845], [6.534, 3.44, 14.83], [9.903, 2.465, 22.952], [1.148, -0.121, 21.854], [6.404, 3.715, 21.367], [1.152, 1.313, 23.381], [10.371, 7.614, 15.041], [1.166, -0.433, 19.763], [0.851, 2.514, 16.086], [9.897, 7.708, 22.946], [9.966, 8.802, 19.177], [4.644, 8.998, 23.322], [8.148, 6.556, 23.374], [10.043, 1.083, 18.273], [8.217, 2.33, 19.404], [4.635, 2.377, 19.426], [8.148, -0.326, 19.615], [8.148, 5.124, 21.848], [8.077, 0.824, 17.804], [4.689, -0.306, 19.758], [3.035, -0.164, 17.705], [7.983, 6.133, 18.197], [4.615, 5.004, 19.658], [2.77, 8.809, 19.203], [4.646, 6.558, 23.374], [4.648, 3.753, 23.32], [2.996, 3.599, 19.316], [1.278, 0.809, 17.269], [1.144, 8.999, 23.318], [4.647, 5.126, 21.848], [6.607, 8.668, 15.905], [6.373, 7.239, 17.458], [8.152, 1.311, 23.389], [4.649, -0.121, 21.86], [1.15, 3.754, 23.315], [4.542, 6.158, 17.912], [6.402, 8.966, 21.369], [2.899, 6.246, 21.55], [6.403, 2.462, 22.954], [2.901, 0.994, 21.566], [4.832, 8.358, 15.272], [6.398, 6.24, 21.558], [7.873, 7.746, 19.479], [2.896, 8.969, 21.364], [9.901, 3.718, 21.364], [2.901, 2.465, 22.95], [6.402, 0.99, 21.573], [4.736, 0.869, 18.051], [1.213, 4.736, 19.758], [9.899, 0.994, 21.568], [8.15, -0.123, 21.861], [4.741, 7.748, 19.331], [11.058, 9.328, 17.416], [6.323, 4.625, 17.757], [2.897, 7.71, 22.943], [2.811, 4.762, 17.711], [6.523, 3.39, 19.346], [1.148, 5.128, 21.842], [8.153, 3.752, 23.322], [9.892, 8.969, 21.368], [10.192, 2.868, 19.409], [1.092, 6.016, 18.095], [1.149, 6.558, 23.37], [8.611, 9.47, 16.847], [5.557, 3.51, 16.331], [4.16, 2.344, 16.613], [10.455, 0.128, 11.962], [9.888, 3.611, 16.177], [0.672, 0.772, 13.522], [2.557, 4.617, 15.186], [10.128, 9.234, 15.74], [6.214, 9.918, 17.72], [6.869, 0.006, 15.076], [4.618, 5.101, 16.041], [3.285, 8.321, 13.881], [9.124, 4.277, 14.336], [1.145, 7.559, 19.55], [9.987, 4.195, 18.018], [0.724, 5.324, 16.076], [8.544, 5.478, 16.368], [6.322, 8.749, 19.348], [9.092, 6.268, 14.897], [6.419, 2.053, 17.652], [2.723, 6.4, 14.229], [7.727, 7.406, 14.763], [8.195, 1.878, 13.603]]}, "run_times": ["melt and quench of 2 cells with the learned potential PET-MAD, 64 runs (167 atoms): 2,158 to 6,281 s each on 4 vCPUs (AMD EPYC, Intel Xeon).", "r²SCAN relaxation, 128 runs (167 atoms): 103 to 1,185 s each on 16 vCPUs (AMD EPYC, Intel Xeon).", "HSE06 single point, 4 runs (167 atoms): 488 to 725 s each on 16 vCPUs (AMD EPYC, Intel Xeon)."]}